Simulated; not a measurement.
{"formula": "LaCuP2", "space_group": "Fmm2", "property": "relaxed structure and formation energy", "method": {"name": "r²SCAN", "program": "dft", "known_error": "On compounds other than oxides and halides in our tests, it missed measured formation enthalpies by 0.06 eV per atom and volumes by 1.6% on average. Its competing phases and elements may have used any of our builds. Put on one zero, their energies agreed within 0.13 meV per atom in nine of ten, but about one magnetic run in fifty ended in another state."}, "notes": ["A learned potential took the relaxation's first steps, and DFT finished it. No distortion of lower symmetry was looked for, except any that an order of spins or orbitals brings, so the crystal may be unstable against one.", "The hull is built from a list of measured and predicted phases of these elements, in the same method. Most of those were relaxed by a learned potential and then loosely by DFT, which in a few left the potential's cell as it was.", "In our tests the cohesive energies of 22 transition metals missed by 0.4 eV per atom on average, and a compound carries its elements' errors in proportion.", "The states at the Fermi level are averaged over about 0.1 eV.", "A label such as P1 counts that element's sites, in the structure's order.", "The formation energy is relative to double hcp La, fcc Cu and black P (measured enthalpies usually start from red P or else from white P, which lies higher)."], "values": {"formation_energy_eV_per_atom": -1.017, "energy_above_hull_meV_per_atom": 11, "cohesive_energy_eV_per_atom": 4.67, "band_gap_eV": 0.0, "states_at_fermi_level_per_eV_per_atom": 0.2, "unenhanced_sommerfeld_coefficient_mJ_per_K2_per_mol_of_atoms": 0.48, "density_g_per_cm3": 5.73, "volume_Å3_per_atom": 19.16, "magnetic_order": "none", "dimensions_of_bonding": 3, "is_polar": true, "nearest_neighbours_Å": {"P–P": 2.23, "Cu–P": 2.39, "La–P": 3.02}, "neighbours": {"La": "8 P at 3.02 to 3.15 Å, 4 Cu (2 at 3.30 and 2 at 3.31 Å) and 4 La at 3.88 Å", "Cu": "4 P at 2.39 Å, 4 Cu (2 at 2.74 and 2 at 2.75 Å) and 4 La (2 at 3.30 and 2 at 3.31 Å) [CuP₄ tetrahedron]", "P1": "4 Cu at 2.39 Å and 4 La (2 at 3.02, 1 at 3.03 and 1 at 3.04 Å)", "P2": "1 P at 2.23 Å and 4 La (2 at 3.07 and 2 at 3.15 Å)"}, "lowest_mixture_of_other_formulas": [{"formula": "LaCu2P2", "space_group": "I4/mmm", "share_of_atoms": 0.625, "formation_energy_eV_per_atom": -0.835, "structure_is_from": "Alexandria"}, {"formula": "LaP2", "space_group": "Cc", "share_of_atoms": 0.375, "formation_energy_eV_per_atom": -1.275, "structure_is_from": "the Materials Project"}], "energy_above_that_mixture_meV_per_atom": -17}, "structure": {"cell": {"a": 5.477, "b": 20.358, "c": 5.498}, "sites": [["La", "8c", 0, 0.1184, 0], ["Cu", "8b", 0.25, 0.25, 0.249], ["P", "8c", 0, 0.1814, 0.4994], ["P", "8d", 0.2038, 0, 0.2798]], "relaxed_in": "r²SCAN", "before_relaxation": {"source": "a calculated one from the Alexandria database", "space_group": "Fmm2", "cell": {"a": 5.489, "b": 20.31, "c": 5.49}, "sites": [["La", "8c", 0, 0.1182, 0], ["Cu", "8b", 0.25, 0.25, 0.2489], ["P", "8c", 0, 0.18, 0.4989], ["P", "8d", 0.206, 0, 0.2796]]}}, "notes_on_the_results": {"notes": ["Through its 8 P, La shares faces with 5 La, edges with 4 Cu, and corners with 8 La and 8 Cu. Through its 4 P, Cu shares edges with 4 La and 4 Cu, and corners with 8 La and 4 Cu (Cu–P–Cu 108°).", "The crystal lies 11 meV per atom above another structure of this formula, one built by analogy in space group Pnma. That structure has a formation energy of −1.028 eV per atom and 19.2 Å³ per atom, and is listed with 16 atoms in its primitive cell. On its own mesh of k-points, that structure's gap is zero in r²SCAN.", "No lower state came from starting with parallel spins.", "Its electrons could fill whole bands, but these overlap the next by at least 0.90 eV."]}, "run_times": {"relaxation_and_ground_state": ["The learned potential PET-MAD, first guess at the structure, which DFT may not use (8 atoms): 13 s on 4 vCPUs (AMD EPYC).", "r²SCAN single point, 5 runs (8 atoms): from 16 s (243 k-points, light settings) to 36 s (675 k-points) on 4 vCPUs (AMD EPYC), summing to 2.1 min.", "r²SCAN relaxation (8 atoms, 256 k-points, 6 steps): 15 s on 16 vCPUs (AMD EPYC).", "r²SCAN single point with band energies (8 atoms, 297 k-points, bands at 253 k-points): 18 s on 16 vCPUs (AMD EPYC).", "Together these used 18 vCPU-minutes."]}}